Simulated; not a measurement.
{"formula": "Rb2MnBrCl5", "space_group": "I4mm", "property": "refractive index and optical absorption", "method": {"name": "r²SCAN+U+rVV10 by independent particles, moved to HSE06's gap, without excitons, local fields, phonons or spin–orbit coupling", "program": "dft", "known_error": "We have no test on magnets, and in our tests on 54 other crystals with direct gaps over 1.2 eV, it missed the refractive index measured below the gap by 3% on average."}, "notes": ["In a magnet one shift for all transitions is crude, and those within an ion's own shell, which colour many such crystals, are missing.", "The onsets share the error of HSE06's gap. In our tests on 44 magnetic insulators of 3d metals, HSE06 missed the measured gap, mostly an edge of absorption, by 0.7 eV on average, and was usually too wide.", "The remaining notes are on the crystal's structure and ground state.", "In our tests on five chlorides and bromides, the gap in r²SCAN with a U was up to 1.5 eV too narrow.", "r²SCAN+U+rVV10 can choose the wrong magnetic order, or give one to a crystal that really has none."], "caution": "Some of these results are doubtful; see the notes after them.", "structure": {"cell": {"a": 7.002, "c": 9.784}, "sites": [["Rb", "4b", 0, 0.5, 0], ["Mn", "2a", 0, 0, 0.2479], ["Br", "2a", 0, 0, 0.4996], ["Cl", "2a", 0, 0, 0.0123], ["Cl", "8c", 0.2316, 0.2316, 0.2504]], "relaxed_in": "r²SCAN+U+rVV10 (U = 1.7 eV on Mn)", "starting_structure": "a calculated one from the Alexandria database"}, "values": {"refractive_index_at_long_wavelengths": 2.03, "electronic_permittivity": 4.14, "refractive_index_at_589_nm": 2.41, "refractive_index_at_589_nm_by_polarisation": {"across c": 2.32, "along c": 2.58}, "birefringence_at_long_wavelengths": 0.088, "birefringence_at_589_nm": 0.257, "abbe_number": null, "onset_of_direct_absorption_at_1_per_μm_eV": 2.0, "onset_above_band_gap_eV": 0.22, "onset_of_direct_absorption_at_10_per_μm_eV": 2.45, "direct_absorption_at_589_nm_per_μm": 2.0, "efficiency_of_an_ideal_solar_cell_0.5_μm_thick_by_direct_absorption_percent": 20.7}, "ground_state": {"method": "r²SCAN+U+rVV10", "program": "dft", "energy_above_hull_meV_per_atom": 21, "magnetic_order": "antiferromagnetic"}, "notes_on_the_results": {"notes": ["Every transition is moved up by 0.88 eV, which makes the least direct gap 1.83 eV, as in HSE06. The band gap in HSE06 is 1.78 eV, and without phonons nothing is absorbed between the two.", "The transition across r²SCAN+U+rVV10's least direct gap is weak: its Kane energy 2|p|²/m is 0.03 eV, as a mean over polarisations (0.05 across c and 0.00 along c). That is summed over the 2 transitions within about 0.03 eV of the lowest. The first transition at that point whose mean Kane energy is 1 eV or more lies 2.58 eV higher.", "Some polarisation reaches 1 per μm at 1.97 eV, and at 2.05 eV all of them do, a spread of 0.08 eV. By axis, it is first reached at 1.97 eV across c and 2.05 eV along c.", "Up to 9 eV, the mean ε₂, smoothed by 0.1 eV, has peaks of 5.6 at 2.8 eV, 7.2 at 4.7 eV and 1.9 at 6.9 eV.", "Light of 589 nm lies above the direct gap, so the index there is the real part of a complex one, which we haven't tested and which can change fast with the wavelength. The mean index rises by 0.3835 from 656 to 486 nm, for an Abbe number of 3.7, which doesn't count, since the crystal absorbs at or near those wavelengths.", "Sunlight (AM1.5G) offers 20.2 mA/cm² above the band gap of 1.78 eV, of which a film 500 nm thick on a mirror, with no reflection at its front, absorbs 15.3 by direct transitions. With only the radiative loss of a perfect absorber with that gap, a film's efficiency would be 20.7%."]}, "run_times": {"this_property": ["HSE06 single point with band energies (18 atoms, 3×3×3 k-mesh, bands at 5 k-points, spin-polarised): 87 s on 16 vCPUs (Intel Xeon).", "r²SCAN+U+rVV10 single point with independent-particle optics (18 atoms, 96 k-points, 48-point k-mesh for the optics, 171 bands, k·p interpolation between the k-points, spin-polarised): 2.0 min on 16 vCPUs (Intel Xeon).", "r²SCAN+U+rVV10 single point with independent-particle optics (18 atoms, 96 k-points, 1 k-point for the optics, 38 empty bands, spin-polarised): 46 s on 16 vCPUs (Intel Xeon).", "Together these used 68 vCPU-minutes."]}}